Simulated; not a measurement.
{"formula": "TbCrO4", "space_group": "I4_1/amd", "property": "relaxed structure and formation energy", "method": {"name": "r²SCAN", "program": "our DFT code", "known_error": "On compounds of trivalent lanthanides with 4f in the core in our tests, it missed measured volumes by 1.5% and five formation enthalpies by 0.1 eV per atom on average. Its competing phases and elements may have used any of our builds. Put on one zero, their energies agreed within 0.13 meV per atom in nine of ten, but about one magnetic run in fifty ended in another state."}, "notes": ["A learned potential took the relaxation's first steps, and DFT finished it. No distortion of lower symmetry was looked for, except any that an order of spins or orbitals brings, so the crystal may be unstable against one.", "The hull is built from a list of measured and predicted phases of these elements, in the same method. Most of those were relaxed by a learned potential and then loosely by DFT, which in a few left the potential's cell as it was.", "Tb is calculated as trivalent, with its 4f electrons held in the core, so their moment and levels are left out. Its PAW file is pslibrary's, regenerated with an added f projector that was set by agreement with VASP.", "Holding 4f in the core leaves false steps in formation energy from one lanthanide to the next. In our tests against measurement, and relative to La₂O₃, the sesquioxides in plain r²SCAN are bound too weakly by 0.4 eV for each Pr, 0.25 for Nd and 0.1 for Sm, and too strongly by up to 0.1 for Tb to Er and 0.2 for Tm. Gd's and Lu's, with 4f in the valence, are 0.15 and 0.2 too weak on that scale. The steps are smaller in alloys. The energy above the hull mostly cancels these steps. A frozen 4f shell overstates the lanthanides' contraction.", "Without a U, r²SCAN can turn an insulating oxide or halide with moments into a metal.", "r²SCAN can give a metal moments that are too large, or that the real one lacks, and can choose the wrong order."], "caution": "Some of these results are doubtful; see the notes after them.", "values": {"formation_energy_eV_per_atom": -2.852, "energy_above_hull_meV_per_atom": 0, "band_gap_eV": 0.0, "states_at_fermi_level_per_eV_per_atom": 0.26, "unenhanced_sommerfeld_coefficient_mJ_per_K2_per_mol_of_atoms": 0.61, "density_g_per_cm3": 5.74, "volume_Å3_per_atom": 13.26, "magnetic_order_without_4f_moments": "ferromagnetic", "kind_of_order_is_decided_in_this_method": false, "net_moment_without_4f_moments_μB_per_formula_unit": 1.0, "dimensions_of_bonding": 3, "is_polar": false, "nearest_neighbours_Å": {"Cr–O": 1.69, "Tb–O": 2.32}, "neighbours": {"Tb": "8 O (4 at 2.32 and 4 at 2.42 Å)", "Cr": "4 O at 1.69 Å [CrO₄ tetrahedron, angles 100 to 114°]", "O": "1 Cr at 1.69 Å and 2 Tb at 2.32 and 2.42 Å"}, "shortest_distances_of_other_pairs_Å": {"Tb–Cr": 3.13, "Tb–Tb": 3.9, "Cr–Cr": 3.9}, "lowest_mixture_of_other_formulas": [{"formula": "Tb2Cr3O12", "space_group": "Fddd", "share_of_atoms": 0.472, "formation_energy_eV_per_atom": -2.49, "structure_is_by_analogy": true}, {"formula": "TbCrO3", "space_group": "Pnma", "share_of_atoms": 0.278, "formation_energy_eV_per_atom": -3.229, "structure_is_from": "the Materials Project"}, {"formula": "Tb2CrO6", "space_group": "C2/c", "share_of_atoms": 0.25, "formation_energy_eV_per_atom": -3.032, "structure_is_by_analogy": true}], "energy_above_that_mixture_meV_per_atom": -21}, "measured": ["Measured at an unlisted temperature: a = 7.166 Å and c = 6.281 Å (Buisson et al., Solid State Communications, 1976; COD 1008092). The relaxed volume is 1.3% smaller. In the measured cell, the relaxed fractional coordinates put every atom within 0.01 Å of its measured place.", "The measured magnetic order is ferromagnetic, at low temperature (quoted by Climent Pascual et al., Physical Review B, 2010). The calculation holds the 4f electrons of Tb in the core, and so leaves out their moments.", "The measured Curie temperature is 22 K (quoted by Climent Pascual et al., Physical Review B, 2010). The calculation holds the 4f electrons of Tb in the core, and so leaves out their moments.", "A real order can be non-collinear, or repeat over a longer distance than any of the few arrangements that are calculated.", "Measured: volume 13.48 Å³/atom (diffraction).", "Measured: volume 13.44 Å³/atom (diffraction)."], "structure": {"origin_choice": 2, "cell": {"a": 7.136, "c": 6.251}, "sites": [["Tb", "4a", 0, 0.75, 0.125], ["Cr", "4b", 0, 0.25, 0.375], ["O", "16h", 0, 0.0682, 0.201]], "relaxed_in": "r²SCAN", "before_relaxation": {"source": "a measured one from the Crystallography Open Database", "space_group": "I4_1/amd", "origin_choice": 2, "cell": {"a": 7.166, "c": 6.281}, "sites": [["Tb", "4a", 0, 0.75, 0.125], ["Cr", "4b", 0, 0.25, 0.375], ["O", "16h", 0, 0.069, 0.202]]}}, "notes_on_the_results": {"notes": ["The states at the Fermi level are averaged over about 0.1 eV. Its bands overlap so little that this average may be what gives it most of them, so they and the Sommerfeld coefficient are only rough.", "Through its 8 O, Tb shares edges with 4 Tb and 2 Cr, and corners with 4 Cr. Through its 4 O, Cr shares edges with 2 Tb, and corners with 4 Tb.", "The formation energy is relative to hcp Tb (taken without spin, though weak 5d moments would lower that metal by about 20 meV per atom in r²SCAN with 4f frozen), antiferromagnetic bcc Cr and O₂ molecules.", "Another structure of this formula, one from the Materials Project in space group I4_1/a, lies 10 meV per atom above the crystal.", "The relaxed crystal is itself among the listed phases, one from the Materials Project, and the Materials Project or the COD lists a sample in its space group.", "The magnetic order is undecided, since the lowest states are too close to rank with confidence.", "A distortion to a lower symmetry strains the crystal by up to 1.0% and shifts atoms by up to 0.07 Å, which is averaged out in the structure that is given.", "It has no gap, as the valence and conduction bands overlap, by at least 0.06 eV."]}, "run_times": {"relaxation_and_ground_state": ["Our DFT code, r²SCAN single point, 3 runs (12 atoms, spin-polarised): from 9 s (4×4×4 k-mesh) to 1.7 min (576 k-points) on 4 vCPUs, summing to 2.0 min.", "Our DFT code, r²SCAN relaxation (12 atoms, 256 k-points, spin-polarised, 7 steps): 26 s on 4 vCPUs (AMD EPYC).", "Our DFT code, r²SCAN single point, 12 runs (12 atoms, light settings): from 8 s (192 k-points) to 21 s (5×5×5 k-mesh, spin-polarised) on 4 vCPUs (AMD EPYC), summing to 3.1 min.", "Our DFT code, r²SCAN single point, 15 runs (spin-polarised): from 13 s (24 atoms, 96 k-points, light settings) to 74 s (48 atoms, 144 k-points) on 16 vCPUs (AMD EPYC), summing to 6.1 min.", "Our DFT code, r²SCAN relaxation, 5 runs (spin-polarised): from 18 s (12 atoms, 256 k-points, 7 steps) to 89 s (24 atoms, 288 k-points, 5 steps) on 16 vCPUs (AMD EPYC), summing to 3.9 min.", "Our DFT code, r²SCAN single point with band energies, 4 runs (12 atoms, 576 k-points, spin-polarised): from 18 s (bands at 5 k-points) to 33 s (bands at 374 k-points) on 16 vCPUs (AMD EPYC), summing to 1.7 min.", "Together these used 3.5 vCPU-hours."]}}